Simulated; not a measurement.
{"formula": "La2Pd6P3", "space_group": "P-62m", "property": "electric field gradients and quadrupole couplings", "method": {"name": "r²SCAN", "program": "dft", "known_error": "In our tests on 74 crystals, 83 quadrupole couplings of various elements lay typically 10% from the measured ones, and within 25% four times in five, though small ones can be far off."}, "notes": ["The gradients are for atoms at rest. Vzz is the tensor's principal value of largest size. A coupling is the size of eQVzz/h, for the isotope's tabulated quadrupole moment Q (Stone, IAEA, INDC(NDS)-0833, 2021). A site's number counts its element's sites in the structure's order."], "caution": "Some of these results are doubtful; see the notes after them.", "structure": {"cell": {"a": 7.368, "c": 4.246}, "sites": [["La", "2c", "1/3", "2/3", 0], ["Pd", "3f", 0.2115, 0, 0], ["Pd", "3g", 0.6897, 0, 0.5], ["P", "3g", 0.3594, 0, 0.5]], "relaxed_in": "r²SCAN", "starting_structure": "a calculated one from the Alexandria database"}, "values": {"sites": {"La": {"Vzz_1e21_V_per_m2": 3.01, "asymmetry": 0.0, "Vzz_axis": "along c", "isotope": "139La", "quadrupole_coupling_size_MHz": 15.0, "highest_NQR_line_MHz": 3.21}, "Pd1": {"Vzz_1e21_V_per_m2": null}, "Pd2": {"Vzz_1e21_V_per_m2": null}, "P": {"Vzz_1e21_V_per_m2": 0.93, "asymmetry": 0.32}}}, "ground_state": {"method": "r²SCAN", "program": "dft", "energy_above_hull_meV_per_atom": 25, "magnetic_order": "none"}, "notes_on_the_results": {"notes": ["In 10²¹ V/m², Vzz comes out as −4.55 (asymmetry 0.11) at Pd1 and −3.12 (asymmetry 0.67) at Pd2. That isn't given as a value, since it's what is left of large parts that cancel, on which our codes have disagreed.", "At P, a coarser mesh of k-points may change the gradient by up to a quarter, or by 0.04 × 10²¹ V/m² where it is small."]}, "run_times": {"this_property": ["r²SCAN single point with electric field gradients (11 atoms, 1,215 k-points): 15 s on 16 vCPUs (AMD EPYC).", "r²SCAN single point with electric field gradients (11 atoms, 588 k-points): 28 s on 4 vCPUs (AMD EPYC).", "Together these used 5.9 vCPU-minutes."]}}